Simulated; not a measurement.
{"formula": "MnNbVSe4", "space_group": "Cm", "property": "surface energy and work function", "of": {"face": "(1 0 0)", "terminations": ["half a plane of Mn, with Se at 1.43 Å, Se at 1.72 Å and V at 3.07 Å beneath it as cut", "half a plane of Mn, with Se at 1.40 Å, Se at 1.72 Å and Nb at 3.08 Å beneath it as cut"]}, "method": {"name": "r²SCAN on a slab", "program": "dft", "known_error": "In our r²SCAN tests on four faces of Fe and Ni, work functions were 0.25 to 1.0 eV too low, and Fe's mean surface energy matched measurement; other magnets' are untested."}, "notes": ["The slab was started in the crystal's magnetic order, and no other was tried at the face.", "The surface stress is rough: in our test on one face of a metal, it went from 0.8 to 1.9 N/m with the mesh and the thickness.", "The moments are sizes, for each element's outermost atoms, however deep those lie. Each is within a sphere whose radius is about 0.4 of its atom's shortest bond, so a change in that bond at the face changes the value by that alone.", "The cut leaves half of one plane on each side, and a face that ends in a whole plane can have very different values.", "The cut breaks 13.1 Mn–Se (2.62 to 2.73 Å), 2.2 Mn–Nb (3.16 Å) and 2.2 Mn–V (3.18 Å) bonds per nm², for the two new faces together.", "The slab's two sides differ, so its energy and stress are their means, and any pair of numbers is in the order of the terminations.", "The slab is bare and stoichiometric. A learned potential (PET-OMat) chose its cut and starting positions, from which r²SCAN relaxed it, with its middle held. A reconstruction may have been missed, and no other thickness was tried.", "The remaining notes are on the crystal's structure and ground state.", "r²SCAN can give a metal moments that are too large, or that the real one lacks, and can choose the wrong order."], "caution": "The crystal's structure or ground state is in some doubt; see the notes after the results.", "values": {"mean_surface_energy_J_per_m2": 0.51, "work_function_eV": [3.56, 3.69], "mean_tensile_surface_stress_averaged_over_directions_N_per_m": -0.4, "outer_atoms_move_out_from_slab_middle_A": [{"Mn": -0.53}, {"Mn": -0.55}], "moment_within_spheres_of_topmost_atoms_μB": [{"Mn": 3.94, "V": 2.04, "Nb": {"least": 0.11, "greatest": 0.61}}, {"Mn": 4.04, "V": 2.08, "Nb": 0.1}], "their_moment_within_spheres_in_the_crystal_μB": [{"Mn": 4.21, "V": 2.03, "Nb": 0.34}, {"Mn": 4.21, "V": 2.03, "Nb": 0.34}]}, "structure": {"cell": {"a": 13.797, "b": 3.603, "c": 6.369, "beta": 115.56}, "sites": [["Mn", "2a", 0, 0, 0], ["Nb", "2a", 0.2528, 0, 0.2898], ["V", "2a", 0.7463, 0, 0.698], ["Se", "2a", 0.115, 0, 0.4513], ["Se", "2a", 0.3617, 0, 0.0097], ["Se", "2a", 0.6379, 0, 0.9614], ["Se", "2a", 0.8871, 0, 0.5385]], "relaxed_in": "r²SCAN", "starting_structure": "a calculated one from the Open Quantum Materials Database", "slab": {"atoms": 28, "thickness_A": 12.4, "surface_cell": {"a": 7.21, "b": 7.31, "gamma": 60.6}}}, "ground_state": {"method": "r²SCAN", "program": "dft", "energy_above_hull_meV_per_atom": 73, "magnetic_order": "antiferromagnetic"}, "notes_on_the_results": {"notes": ["The remaining notes are on the crystal's structure and ground state.", "In its magnetic order, a distortion strains the crystal by up to 0.3% and shifts atoms by up to 0.02 Å, which is averaged out in the structure that is given.", "The ground state's bands, in r²SCAN, touch or overlap only slightly, and that functional can close a real gap."]}, "run_times": {"this_property": ["The learned potential PET-OMat, first guess at the structure, which DFT may not use (14 atoms): 10 s on 4 vCPUs (Intel Xeon).", "The learned potential PET-OMat, screening and relaxations of candidate slabs, 3 runs (at most 96 atoms): from 59 s (1 face) to 3.0 min (15 faces) on 16 vCPUs (Intel Xeon), summing to 5.0 min.", "r²SCAN relaxation in a fixed cell, 3 runs (28 atoms, spin-polarised, cell with vacuum): from 61 s (25 k-points, 7 steps) to 2.7 min (25 k-points, 9 steps) on 16 vCPUs (AMD EPYC), summing to 6.0 min.", "r²SCAN single point, 6 runs (spin-polarised): from 97 s to 3.0 min (both of those: 28 atoms, 64 k-points, cell with vacuum) on 16 vCPUs, summing to 13 min.", "Together these used 6.4 vCPU-hours.", "These runs were for 3 cuts of its faces together."]}}